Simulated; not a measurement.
{"title": "The residual resistivity of CuAl2 (θ phase) with Ru on sites of Cu, 2.9 for each 100 of all its sites, which is 9% of its Cu sites", "composition, at.%": {"Cu": 30.5, "Al": 66.7, "Ru": 2.9}, "the perfect crystal": "CuAl2 (θ phase), I4/mcm (140)", "series": ["The residual resistivity of CuAl2 (θ phase) with Ru on sites of Cu", "The residual resistivity of CuAl2 (θ phase) with defects, about 3 for each 100 of all the crystal's sites", "The residual resistivity of aluminides with Ru on sites of the other element, about 3 for each 100 of all the crystal's sites"], "method": "The Kubo–Greenwood formula, summed by our own script on the levels and velocities of plane-wave PAW DFT in VASP 6.6.1, in r²SCAN, PBEsol and LDA, all on structures that PBEsol relaxed at 400 eV on 2×2×2 k-points. Each method has one self-consistent run on each cell, on 8 other inequivalent k-points, at 400 eV, with a Gaussian smearing of 0.1 eV and the PBE PAW datasets Al, Cu and Ru. The runs have no spin, and no moments were tried. A periodic cell conducts perfectly by itself, so each one's conductivity, as a mean over directions, was summed with an added scattering rate η of 0.1 to 0.5 eV (a Lorentzian's half width), and fitted to 1/(ρ + aη) + cη. The result is the cells' mean ρ, and the extrapolation is our own. The atoms are at rest, so it leaves out phonons, as well as grain boundaries, surfaces, spin–orbit coupling and localisation beyond the cell.", "structures found by": "Three supercells of different shapes each had 70 Cu and 140 Al sites. In each, 6 random Cu atoms were replaced by Ru. Each cell was shaken and relaxed on the learned potential PET-MAD, and PBEsol then relaxed its atoms and its cell. The disorder is frozen in, and wasn't annealed. We didn't calculate whether the crystal would hold so much, or would hold it in this form, so a real film may instead have other defects, clusters or a second phase.", "our tests": "We compared about 680 of our results with about 3 defects for each 100 sites, in PBEsol, with the dilute limit by another method and program, which they needn't match exactly. In hosts with ample carriers, about 530 defects with no spin gave a median of 0.99 times that limit, with four fifths between 0.78 and 1.22 times, and all between 0.3 and 2.5. Another 70 weak scatterers, whose limit is under 5 µΩ·cm, gave 0.8 to 2.3 times, and 34 that were run with spin 0.2 to 1.9. In semimetals and other hosts with few carriers, 46 gave 0.1 to 3.3 times. That leaves out the cases that we call unresolved and ten whose guests lay in another place, and no larger amount was compared. The functionals share these errors, so their spread is no bound on them.", "lab check": "This method narrowly passed its lab check on crystals. r²SCAN (or PBEsol, for three with moments) was off by a factor of 1.32 on average, where our limit for passing is 1.35, against the measured residual resistivities of 21 crystals with 2 to 26% of vacancies or solutes. It gave 0.6 to 1.3 times the measured value, but 3.5 times for one nitride whose perfect crystal is unstable. It put in the right order all ten pairs that differ only in amount, and whose measured values differ by over 20%. None had interstitials or exchanged atoms, and none was of NiAl, TiN, Ru, Mo, Rh or Ir.", "results": {"r²SCAN": {"the residual resistivity, in µΩ·cm": 19.8, "the same from each cell alone, µΩ·cm": [19.6, 20.7, 19.0], "the same from η of 0.2 to 0.6 eV, µΩ·cm": 21.4, "the same for the perfect crystal, which should give zero, µΩ·cm": 0.8, "states at the Fermi level, per eV and atom": 0.32, "the perfect crystal's states there": 0.29}, "PBEsol": {"the residual resistivity, in µΩ·cm": 18.5, "the same from each cell alone, µΩ·cm": [18.7, 19.4, 17.5], "the same from η of 0.2 to 0.6 eV, µΩ·cm": 20.1, "the same for the perfect crystal, which should give zero, µΩ·cm": 0.7, "states at the Fermi level, per eV and atom": 0.35, "the perfect crystal's states there": 0.31}, "LDA": {"the residual resistivity, in µΩ·cm": 18.2, "the same from each cell alone, µΩ·cm": [18.6, 18.9, 17.1], "the same from η of 0.2 to 0.6 eV, µΩ·cm": 19.7, "the same for the perfect crystal, which should give zero, µΩ·cm": 0.7, "states at the Fermi level, per eV and atom": 0.35, "the perfect crystal's states there": 0.31}}, "the methods' range, as % of their mean": 8, "the resistivity over the number of defects for each 100 of all the sites, µΩ·cm": {"r²SCAN": 6.9, "PBEsol": 6.5, "LDA": 6.4}, "each element's rough share of the states at the Fermi level within the atoms' spheres, in r²SCAN, %": {"Cu": 45, "Al": 40, "Ru": 15}, "the relaxed cells, in PBEsol": {"density, g/cm³": 4.59, "the perfect crystal's density, g/cm³": 4.49, "swelling over the perfect crystal with as many sites, % by volume (unsure by 0.5 points or more)": 0.6, "the largest principal strain of any cell against the perfect crystal, at equal volumes, % (unsure by up to 2 points)": 0.6, "rms move of the atoms from their sites, Å": 0.05, "shortest and typical distance from an atom of the first element to the nearest of the second, Å": {"Ru–Ru": [2.62, 4.72], "Ru–Cu": [2.46, 2.51], "Ru–Al": [2.5, 2.52], "Cu–Cu": [2.31, 2.4], "Cu–Al": [2.51, 2.54], "Al–Al": [2.69, 2.71]}}, "the first cell": {"vectors, Å": [[-12.036, -5.995, 4.781], [-6.036, 11.995, -4.818], [-3.052, -9.045, -12.122]], "atoms, Å": [["Al", -17.13, -2.06, -9.74], ["Al", -16.07, -6.98, -7.37], ["Al", -16.06, -5.1, -9.78], ["Al", -17.13, -4.01, -7.38], ["Al", -14.17, 0.93, -12.11], ["Al", -13.02, -4.01, -9.75], ["Al", -13.05, -2.09, -12.13], ["Al", -14.12, -1.0, -9.74], ["Al", -5.08, -8.09, -9.64], ["Al", -10.04, -1.0, -12.12], ["Al", -10.05, 0.9, -14.49], ["Al", -11.11, 2.01, -12.08], ["Al", -14.1, -5.08, -7.32], ["Al", -13.03, -9.96, -4.93], ["Al", -13.04, -8.07, -7.33], ["Al", -14.12, -6.98, -4.88], ["Al", -11.12, -2.07, -9.72], ["Al", -10.04, -6.99, -7.34], ["Al", -10.06, -5.07, -9.73], ["Al", -11.13, -4.01, -7.31], ["Al", -8.09, 0.89, -12.15], ["Al", -7.05, -4.01, -9.69], ["Al", -7.01, -2.08, -12.18], ["Al", -8.09, -0.99, -9.65], ["Al", -8.1, -5.06, -7.25], ["Al", -13.03, 2.02, -9.67], ["Al", -7.04, -8.1, -7.27], ["Al", -8.08, -6.98, -4.82], ["Al", -5.11, -2.09, -9.64], ["Al", -10.03, 5.0, -12.06], ["Al", -4.0, -5.06, -9.67], ["Al", -5.07, -3.99, -7.24], ["Al", -11.1, -8.08, -4.82], ["Al", -16.05, -0.98, -7.33], ["Al", -16.05, 0.9, -9.67], ["Al", -17.14, 2.03, -7.25], ["Al", -14.13, 0.92, -7.25], ["Al", -13.04, -3.97, -4.93], ["Al", -13.03, -2.08, -7.31], ["Al", -14.12, -0.97, -4.93], ["Al", -11.11, 3.93, -9.69], ["Al", -10.04, -0.98, -7.29], ["Al", -10.03, 0.91, -9.7], ["Al", -11.11, 2.02, -7.28], ["Al", -2.09, -5.09, -7.25], ["Al", -7.01, 1.98, -9.63], ["Al", -19.05, -2.07, -7.29], ["Al", -8.12, 5.01, -9.68], ["Al", -11.11, -2.08, -4.88], ["Al", -10.0, -6.98, -2.45], ["Al", -9.99, -5.06, -4.89], ["Al", -11.09, -3.94, -2.46], ["Al", -8.08, 0.9, -7.24], ["Al", -6.99, -3.95, -4.89], ["Al", -7.0, -2.07, -7.25], ["Al", -8.1, -0.99, -4.82], ["Al", -17.14, -2.08, -4.94], ["Al", -4.0, -0.97, -7.25], ["Al", -16.06, -5.09, -4.88], ["Al", -5.12, 1.99, -7.29], ["Al", -5.05, -2.07, -4.8], ["Al", -10.01, 5.03, -7.28], ["Al", -3.98, -5.08, -4.86], ["Al", -5.05, -3.96, -2.44], ["Al", -14.1, -5.04, -2.53], ["Al", -19.05, 2.02, -4.9], ["Al", -13.03, -8.07, -2.49], ["Al", -2.06, -0.96, -4.82], ["Al", -11.12, -8.03, -0.04], ["Al", -16.05, -0.97, -2.52], ["Al", -16.04, 0.93, -4.88], ["Al", -17.13, 2.03, -2.49], ["Al", -8.1, -5.07, -2.45], ["Al", -13.02, 2.03, -4.88], ["Al", -13.02, 3.93, -7.24], ["Al", -14.12, 5.05, -4.88], ["Al", -14.11, 0.93, -2.48], ["Al", -13.03, -3.95, -0.02], ["Al", -13.03, -2.05, -2.51], ["Al", -14.11, -0.97, -0.05], ["Al", -11.11, 3.94, -4.88], ["Al", -10.0, -0.97, -2.45], ["Al", -10.0, 0.93, -4.9], ["Al", -11.12, 2.03, -2.47], ["Al", -8.09, 6.93, -7.23], ["Al", -7.02, 2.04, -4.83], ["Al", -7.01, 3.94, -7.25], ["Al", -8.09, 5.04, -4.86], ["Al", -11.09, -2.05, -0.05], ["Al", -16.06, 5.07, -2.49], ["Al", -10.03, -5.05, -0.03], ["Al", -11.1, -3.97, 2.37], ["Al", -8.1, 0.95, -2.45], ["Al", -6.97, -3.94, -0.04], ["Al", -7.0, -2.08, -2.43], ["Al", -8.08, -0.96, -0.05], ["Al", -5.06, 3.92, -4.83], ["Al", -3.97, -0.99, -2.42], ["Al", -3.98, 0.99, -4.8], ["Al", -5.04, 2.07, -2.42], ["Al", -2.05, 0.97, -2.43], ["Al", -6.99, 8.03, -4.84], ["Al", -0.95, -2.03, -2.41], ["Al", -2.06, -0.96, 0.05], ["Al", -14.08, 6.96, -2.43], ["Al", -13.0, 2.04, -0.12], ["Al", -13.02, 3.96, -2.49], ["Al", -17.15, -3.97, -12.23], ["Al", -5.05, -2.06, -0.04], ["Al", -10.0, 5.05, -2.48], ["Al", -9.99, 6.94, -4.86], ["Al", -11.1, 8.04, -2.44], ["Al", -14.15, -5.09, -12.19], ["Al", -13.09, -10.04, -9.75], ["Al", -9.99, 0.94, -0.09], ["Al", -14.07, -7.0, -9.75], ["Al", -8.07, 6.95, -2.41], ["Al", -6.97, 2.06, -0.11], ["Al", -7.01, 3.95, -2.47], ["Al", -11.12, -3.98, -12.18], ["Al", -17.12, 3.96, -0.05], ["Al", -3.96, 5.04, -2.42], ["Al", -16.02, 0.95, -0.12], ["Al", -8.08, -0.99, -14.56], ["Al", -11.12, -8.08, -9.69], ["Al", -16.06, -1.0, -12.14], ["Al", -10.03, -11.05, -9.72], ["Al", -11.1, -9.98, -7.3], ["Al", -8.12, -5.08, -12.06], ["Al", -7.04, -9.98, -9.72], ["Al", -3.96, 0.95, 0.01], ["Al", -8.12, -7.01, -9.68], ["Al", -17.14, -8.05, -9.77], ["Al", -4.0, -6.98, -12.0], ["Al", -13.04, -2.02, 2.37], ["Al", -5.1, -3.99, -12.04], ["Al", -14.13, -11.07, -7.31], ["Al", -19.03, -3.99, -9.75], ["Al", -19.07, -2.09, -12.08], ["Al", -20.16, -0.98, -9.71], ["Cu", -6.06, -0.05, -10.9], ["Cu", -15.1, -3.07, -10.96], ["Cu", -15.07, -3.0, -8.55], ["Cu", -12.1, -0.05, -13.32], ["Cu", -12.1, -0.03, -10.92], ["Cu", -15.1, -8.98, -6.12], ["Cu", -15.06, -9.05, -3.68], ["Cu", -12.05, -6.04, -6.02], ["Cu", -9.06, -3.01, -10.92], ["Cu", -9.07, -3.03, -8.49], ["Cu", -9.07, -9.01, -5.99], ["Cu", -15.08, 2.96, -8.45], ["Cu", -6.04, -6.03, -8.46], ["Cu", -6.06, -6.04, -6.06], ["Cu", -18.11, -0.01, -8.51], ["Cu", -18.09, -0.02, -6.1], ["Cu", -15.11, -3.06, -6.14], ["Cu", -15.07, -2.99, -3.73], ["Cu", -12.09, -0.02, -8.5], ["Cu", -12.07, -0.03, -6.09], ["Cu", -9.03, 2.93, -10.87], ["Cu", -9.08, 2.98, -8.47], ["Cu", -12.04, -6.01, -3.68], ["Cu", -12.08, -5.99, -1.34], ["Cu", -9.06, -3.01, -6.08], ["Cu", -9.05, -3.02, -3.65], ["Cu", -6.03, -0.02, -5.94], ["Cu", -6.03, -6.01, -3.65], ["Cu", -12.05, 6.0, -6.08], ["Cu", -3.03, -3.0, -6.04], ["Cu", -3.02, -3.06, -3.63], ["Cu", -6.07, 5.98, -8.47], ["Cu", -6.03, 5.96, -6.06], ["Cu", -15.09, 3.0, -6.06], ["Cu", -15.06, 2.97, -3.68], ["Cu", -15.08, -3.03, -1.36], ["Cu", -12.05, -0.01, -3.69], ["Cu", -12.07, -0.04, -1.27], ["Cu", -9.06, 2.97, -6.07], ["Cu", -9.08, 2.99, -3.67], ["Cu", -12.06, -5.96, 3.68], ["Cu", -9.05, -3.03, -1.23], ["Cu", -9.0, -2.99, 1.19], ["Cu", -6.06, -0.03, -3.61], ["Cu", -6.01, 0.0, -1.25], ["Cu", -9.02, 9.0, -6.03], ["Cu", -9.05, 8.98, -3.6], ["Cu", -15.08, 3.03, -1.31], ["Cu", -18.09, -6.04, -11.09], ["Cu", -12.06, 6.0, -3.68], ["Cu", -12.03, 6.0, -1.26], ["Cu", -12.02, 0.06, 1.15], ["Cu", -15.12, -9.08, -8.55], ["Cu", -9.06, 3.0, -1.28], ["Cu", -12.06, -6.06, -11.04], ["Cu", -6.03, 6.02, -3.64], ["Cu", -9.07, -3.07, -13.35], ["Cu", -12.11, -12.07, -8.52], ["Cu", -12.06, -12.01, -6.1], ["Cu", -9.1, -9.03, -11.02], ["Cu", -2.99, 2.99, -1.09], ["Cu", -6.07, -6.06, -10.85], ["Cu", -9.08, 2.93, -15.68], ["Cu", -9.07, 2.98, -13.28], ["Ru", -18.09, -6.03, -8.59], ["Ru", -12.08, -6.03, -8.53], ["Ru", -6.05, -0.06, -8.44], ["Ru", -3.03, 3.02, -3.61], ["Ru", -12.06, -6.01, 1.16], ["Ru", -9.06, -9.05, -8.5]]}, "run_times": ["relaxations with the learned potential PET-MAD, and not DFT, 4 runs (210 atoms): 42 to 45 s each on 4 vCPUs (AMD EPYC).", "PBEsol relaxation, in VASP, 4 runs (210 atoms): 405 to 3,868 s each on 32 vCPUs (AMD EPYC, Intel Xeon).", "r²SCAN single point with optical matrix elements, in VASP, 6 runs (210 atoms): 1,344 to 5,163 s each on 32 vCPUs (AMD EPYC, Intel Xeon).", "PBEsol single point with optical matrix elements, in VASP, 6 runs (210 atoms): 1,406 to 2,568 s each on 32 vCPUs (AMD EPYC, Intel Xeon).", "LDA single point with optical matrix elements, in VASP, 6 runs (210 atoms): 1,103 to 2,361 s each on 32 vCPUs (AMD EPYC, Intel Xeon)."]}